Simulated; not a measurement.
{"material": "amorphous SiO₂/largely crystalline HfO₂ with an oxide layer of 50% Ca and 50% Pr", "family": "dipole layers between amorphous silica and largely crystalline hafnia", "design": {"dopant": "Pr", "codopant": "Ca", "share": 50}, "added_cations_1e14_per_cm2": {"Ca": 3.63, "Pr": 3.63}, "method": "Learned potentials made this structure. NEP89 quenched the two films, and PET-MAD relaxed them, and then, with every mass set to 25 u, melted the middle of the stack at 5000 K, held it at 3200 K for 4.5 ps, cooled it to 1400 K in 9 ps and then to 100 K, and relaxed it. r²SCAN in our DFT code at 500 eV (PAW, Γ point, dipole correction) then relaxed it for up to 12 steps, towards 0.12 eV/Å. Atoms tagged 0 stayed where the potentials put them, and those tagged 2 moved as one body. The undoped stacks' and crystalline oxides' values were calculated beforehand in our DFT code, with the same PAW files. A threshold shift is the vacuum step of a blank, which is the same stack with a layer of HfO₂, less this stack's. The learned potential is poor for open 4f shells, so it melted La in place of Pr, and only the DFT relaxation tells the two apart. There Pr is trivalent, with its 4f electrons held in the core, so their levels are left out of the gap.", "check_against_measurements": "This method missed its check: for six elements, differences between mean shifts were 0.32 V off, where 0.25 was allowed and predicting no change gives 0.44. That supports a large change's direction, and not its size. The other quantities are unchecked. No measured shift was compared for Ca. No measured shift was compared for Pr.", "limits": "There is no silicon channel, gate metal or fixed charge, and the layer was put at the interface by hand. The potentials have no explicit long-range electrostatics. PET-MAD's energies favour large dipoles more than r²SCAN's do, so it probably exaggerates differences between layers. The slab's free faces can set its gap. The melt's height is fixed by an assumed volume for each oxide, which the added thickness mostly repeats.", "note": "This is one small glass. Its step scatters from glass to glass by 0.6 to 1.2 V, depending on the layer, so only the mean of many is a prediction. A state's shares are as our DFT code divides it among the atoms, and another division would give other shares.", "caution": "Some of these results are doubtful; see the notes after them.", "zero_of_the_shifts": "The blank only adds HfO₂ to HfO₂, which should shift nothing, yet its vacuum step lies 0.26 ± 0.05 V from that of the stack with no layer, for an unknown cause. So the zero of these shifts is unsure by about that much, and those from the blank were mostly more negative than the measured ones.", "threshold_shift_of_all_cells_V": {"mean": -0.807, "standard_error": 0.086, "cells": 125, "mean_from_the_stack_with_no_layer": -0.549}, "r2SCAN": {"vacuum_step_hafnia_less_silica_eV": -1.101, "slab_gap_eV": 3.021, "highest_filled_state_shares": {"Si": 0.04, "O": 0.95, "Hf": 0.0, "Ca": 0.02, "Pr": 0.0}, "lowest_empty_state_shares": {"Si": 0.0, "O": 0.48, "Hf": 0.52, "Ca": 0.0, "Pr": 0.0}, "threshold_shift_V": -0.059, "largest_force_left_eV_per_angstrom": 0.192, "dopants": {"Ca": {"effective_coordination_number": 5.39, "oxygen_bond_angstrom": 2.36, "share_of_its_oxygens_on_Si": 0.75, "share_of_its_oxygens_on_Hf": 0.45}, "Pr": {"effective_coordination_number": 6.0, "oxygen_bond_angstrom": 2.441, "share_of_its_oxygens_on_Si": 0.7, "share_of_its_oxygens_on_Hf": 0.48}}, "Si_O_Si_bridges": 37, "oxygens_on_one_Si": 23, "O_O_bonds": 0}, "structure_from_the_learned_potentials": {"cell_angstrom": [10.5, 10.5, 29.0], "elements": "Si Si O O Si O Si O Si Si O O O O O O Si O O Si O O Si O O O O O Si O O O O Si O O Si Si O O Si O Si Si O O Si Si O O O O O O Si O O O O O O O Si O O Si O Si Si O O Si O O O O O O Hf O Hf O O O Hf O O O O O O O Hf O O Hf O O O Hf O Hf Hf Hf Hf O Hf O Hf Hf O Hf O O O O O Hf O O Hf Hf O O Hf Hf O O O O O O O O O Hf Hf O O O Hf O Hf Hf O O O O Ca Ca O Pr Pr Pr Ca O O O Pr O Ca O", "tags": "010100001110000111011110010011111110011000011100010101100011100111101110222111122111211111221222111121221221211221212112212121111211122211211112111111111111111111", "positions_angstrom": [[4.026, 0.804, 5.998], [8.221, 2.75, 12.03], [7.85, 9.579, 5.152], [8.497, 4.315, 11.532], [6.425, 9.243, 5.91], [7.815, 1.216, 8.366], [9.622, 6.257, 5.827], [5.628, 2.714, 8.645], [7.772, 7.928, 10.531], [2.724, 2.363, 10.69], [1.91, 9.508, 8.964], [0.784, 2.546, 5.307], [5.471, 4.987, 5.358], [0.204, 5.222, 5.127], [9.85, 6.064, 7.446], [6.181, 7.917, 10.416], [7.151, 2.45, 9.196], [3.496, 7.635, 9.972], [6.724, 6.075, 7.419], [8.633, 4.899, 9.989], [10.273, 4.685, 9.692], [1.547, 3.079, 11.603], [0.641, 2.658, 12.937], [9.876, 7.841, 5.48], [8.093, 5.905, 5.318], [0.086, 7.12, 13.288], [2.8, 4.302, 5.246], [1.184, 4.244, 7.32], [6.628, 2.171, 14.785], [7.382, 2.092, 10.789], [1.383, 6.571, 8.923], [1.952, 1.687, 9.427], [5.068, 1.865, 14.593], [4.702, 4.061, 8.988], [5.322, 5.286, 9.794], [3.598, 0.368, 7.531], [8.024, 10.09, 8.275], [1.964, 8.011, 9.67], [8.172, 7.888, 12.091], [4.524, 2.376, 5.842], [1.084, 0.961, 5.61], [5.212, 10.276, 5.526], [9.383, 9.387, 5.722], [6.806, 5.11, 15.304], [9.678, 2.084, 12.367], [3.568, 1.312, 11.514], [1.238, 4.073, 5.708], [2.177, 0.593, 8.32], [4.113, 4.438, 7.499], [7.246, 3.719, 18.753], [6.049, 7.687, 5.511], [3.492, 3.604, 10.005], [2.629, 0.649, 5.13], [8.263, 9.26, 9.669], [7.244, 9.448, 15.399], [6.734, 9.429, 7.512], [9.28, 9.691, 7.327], [1.032, 0.646, 7.198], [7.945, 3.855, 8.976], [1.384, 1.534, 13.801], [1.108, 8.084, 11.09], [10.432, 10.447, 5.029], [4.257, 4.004, 5.941], [6.727, 5.903, 16.743], [7.333, 2.569, 13.362], [1.428, 7.901, 12.725], [8.188, 5.49, 14.513], [0.467, 5.274, 8.34], [0.23, 7.698, 17.026], [8.372, 6.479, 9.951], [2.518, 6.67, 12.72], [6.55, 6.152, 5.825], [5.497, 9.863, 23.159], [7.963, 8.444, 21.817], [2.948, 9.987, 23.273], [1.66, 1.111, 16.576], [0.972, 9.107, 16.729], [0.221, 1.178, 21.255], [0.781, 2.426, 18.026], [10.47, 10.015, 23.316], [9.799, 1.44, 22.963], [9.52, 7.346, 15.983], [0.151, 8.367, 21.236], [4.968, 6.252, 20.656], [9.566, 4.778, 22.83], [4.19, 0.804, 17.304], [6.37, 1.167, 18.446], [10.458, 5.117, 21.074], [4.205, 9.984, 19.378], [9.706, 2.704, 16.482], [3.059, 6.644, 23.2], [7.987, 4.592, 21.646], [2.463, 10.196, 17.854], [0.563, 3.103, 23.109], [8.432, 6.47, 23.29], [6.719, 10.048, 21.59], [1.27, 6.456, 17.021], [4.506, 8.507, 13.329], [5.534, 3.981, 21.204], [2.342, 5.224, 18.323], [5.527, 1.388, 21.354], [4.162, 7.765, 19.45], [4.202, 8.327, 22.711], [1.892, 3.099, 21.584], [5.666, 9.878, 17.676], [2.715, 8.354, 21.297], [1.604, 10.05, 21.666], [9.773, 8.03, 18.389], [4.254, 1.14, 22.964], [8.11, 2.141, 17.676], [6.012, 7.996, 18.459], [9.624, 8.119, 22.868], [0.372, 6.53, 23.172], [7.914, 10.01, 19.877], [2.792, 4.892, 21.356], [9.686, 0.62, 17.915], [5.78, 1.831, 23.971], [5.575, 4.765, 19.326], [7.642, 9.227, 16.996], [8.65, 3.05, 23.672], [6.928, 6.419, 21.773], [8.972, 4.655, 19.588], [8.038, 0.96, 22.242], [1.452, 3.783, 19.503], [4.322, 5.028, 22.865], [7.836, 7.176, 17.804], [6.905, 7.876, 14.882], [1.691, 9.238, 13.559], [5.36, 8.569, 21.046], [3.478, 3.104, 23.034], [1.336, 9.856, 19.551], [4.217, 5.95, 18.184], [2.165, 6.781, 19.57], [5.551, 6.856, 23.147], [2.732, 1.236, 21.442], [1.686, 6.554, 21.602], [4.439, 1.546, 19.379], [9.502, 2.784, 19.12], [6.01, 4.383, 23.651], [4.294, 3.412, 18.58], [8.691, 7.439, 13.945], [1.738, 3.847, 16.898], [9.754, 9.784, 19.371], [6.839, 2.897, 22.732], [7.499, 1.05, 15.655], [5.464, 5.445, 14.467], [3.731, 8.619, 17.398], [0.403, 4.066, 13.656], [5.294, 7.232, 8.493], [3.56, 2.591, 16.211], [7.474, 6.216, 19.697], [10.386, 0.406, 15.293], [3.656, 0.119, 13.416], [4.717, 6.725, 11.766], [10.283, 4.838, 15.729], [5.616, 9.775, 15.612], [6.86, 3.491, 15.786], [2.437, 1.549, 18.92], [4.553, 7.467, 15.33], [9.273, 5.539, 17.916], [0.799, 5.352, 11.84], [8.587, 9.54, 14.438]]}, "structure_after_r2SCAN": {"cell_angstrom": [10.5, 10.5, 29.0], "elements": "Si Si O O Si O Si O Si Si O O O O O O Si O O Si O O Si O O O O O Si O O O O Si O O Si Si O O Si O Si Si O O Si Si O O O O O O Si O O O O O O O Si O O Si O Si Si O O Si O O O O O O Hf O Hf O O O Hf O O O O O O O Hf O O Hf O O O Hf O Hf Hf Hf Hf O Hf O Hf Hf O Hf O O O O O Hf O O Hf Hf O O Hf Hf O O O O O O O O O Hf Hf O O O Hf O Hf Hf O O O O Ca Ca O Pr Pr Pr Ca O O O Pr O Ca O", "tags": "010100001110000111011110010011111110011000011100010101100011100111101110222111122111211111221222111121221221211221212112212121111211122211211112111111111111111111", "positions_angstrom": [[4.026, 0.804, 5.998], [8.184, 2.961, 11.949], [7.85, 9.579, 5.152], [8.475, 4.481, 11.412], [6.425, 9.243, 5.91], [7.815, 1.216, 8.366], [9.622, 6.257, 5.827], [5.628, 2.714, 8.645], [7.685, 7.953, 10.402], [2.674, 2.442, 10.606], [1.901, 9.524, 8.977], [0.784, 2.546, 5.307], [5.471, 4.987, 5.358], [0.204, 5.222, 5.127], [9.85, 6.064, 7.446], [6.109, 7.924, 10.275], [7.163, 2.474, 9.152], [3.445, 7.615, 9.981], [6.724, 6.075, 7.419], [8.589, 4.977, 9.846], [10.229, 4.683, 9.643], [1.471, 3.202, 11.448], [0.636, 2.875, 12.819], [9.876, 7.841, 5.48], [8.093, 5.905, 5.318], [-0.008, 7.319, 13.304], [2.8, 4.302, 5.246], [1.184, 4.244, 7.32], [6.384, 2.61, 14.524], [7.428, 2.17, 10.75], [1.352, 6.564, 8.955], [1.908, 1.718, 9.376], [4.851, 2.338, 14.216], [4.716, 4.064, 8.986], [5.37, 5.258, 9.806], [3.598, 0.368, 7.531], [8.024, 10.09, 8.275], [1.935, 8.025, 9.673], [8.022, 7.936, 11.973], [4.524, 2.376, 5.842], [1.084, 0.961, 5.61], [5.212, 10.276, 5.526], [9.383, 9.387, 5.722], [6.613, 5.489, 15.163], [9.605, 2.297, 12.462], [3.537, 1.415, 11.428], [1.238, 4.073, 5.708], [2.177, 0.593, 8.32], [4.113, 4.438, 7.499], [7.047, 4.405, 18.542], [6.049, 7.687, 5.511], [3.443, 3.671, 9.928], [2.629, 0.649, 5.13], [8.251, 9.309, 9.672], [7.135, 10.038, 15.156], [6.734, 9.429, 7.512], [9.28, 9.691, 7.327], [1.032, 0.646, 7.198], [7.937, 3.879, 8.87], [1.399, 1.788, 13.712], [1.039, 8.081, 11.068], [10.432, 10.447, 5.029], [4.257, 4.004, 5.941], [6.383, 6.265, 16.608], [7.2, 3.038, 13.195], [1.399, 7.995, 12.715], [8.017, 5.935, 14.456], [0.467, 5.274, 8.34], [0.096, 8.326, 16.788], [8.38, 6.562, 9.818], [2.444, 6.735, 12.729], [6.55, 6.152, 5.825], [5.35, 10.712, 22.737], [7.816, 9.293, 21.395], [2.801, 10.836, 22.85], [1.306, 1.798, 16.285], [0.7, 9.794, 16.495], [0.118, 2.074, 20.872], [0.559, 3.12, 17.728], [10.324, 10.864, 22.894], [9.652, 2.29, 22.541], [9.404, 8.015, 15.734], [-0.026, 9.194, 20.802], [4.81, 7.149, 20.135], [9.419, 5.627, 22.408], [3.924, 1.568, 16.764], [6.085, 1.941, 18.015], [10.296, 5.995, 20.645], [4.01, 10.768, 18.903], [9.432, 3.348, 16.158], [2.912, 7.494, 22.778], [7.84, 5.441, 21.224], [2.238, 10.949, 17.465], [0.416, 3.952, 22.687], [8.285, 7.319, 22.868], [6.572, 10.898, 21.168], [1.124, 7.091, 16.727], [4.584, 8.632, 13.188], [5.441, 5.003, 20.849], [2.23, 5.86, 18.013], [5.38, 2.237, 20.932], [3.949, 8.579, 19.004], [4.055, 9.176, 22.289], [1.745, 3.948, 21.162], [5.411, 10.674, 17.22], [2.568, 9.203, 20.875], [1.457, 10.899, 21.244], [9.576, 8.586, 18.115], [4.107, 1.99, 22.541], [7.913, 2.85, 17.478], [5.762, 8.709, 17.84], [9.477, 8.968, 22.446], [0.225, 7.379, 22.75], [7.753, 10.928, 19.464], [2.646, 5.741, 20.934], [9.517, 1.353, 17.616], [5.633, 2.68, 23.549], [5.447, 5.658, 18.856], [7.593, 10.016, 16.751], [8.503, 3.899, 23.25], [6.781, 7.268, 21.351], [8.787, 5.447, 19.208], [7.891, 1.809, 21.82], [1.214, 4.513, 19.174], [4.175, 5.877, 22.443], [7.66, 7.846, 17.228], [6.938, 8.285, 15.149], [1.773, 9.358, 13.434], [5.192, 9.444, 20.598], [3.331, 3.954, 22.612], [1.104, 10.676, 19.161], [4.011, 6.74, 17.67], [2.035, 7.556, 19.147], [5.404, 7.706, 22.725], [2.585, 2.085, 21.02], [1.539, 7.403, 21.18], [4.23, 2.364, 18.946], [9.307, 3.544, 18.819], [5.863, 5.232, 23.229], [3.98, 4.32, 18.516], [8.576, 7.85, 13.818], [1.573, 4.506, 16.58], [9.544, 10.401, 18.975], [6.692, 3.746, 22.31], [7.282, 1.45, 15.296], [5.332, 5.82, 14.24], [3.476, 9.39, 16.945], [0.482, 4.306, 13.515], [5.18, 7.142, 8.458], [2.923, 3.067, 15.318], [7.315, 7.026, 19.247], [9.97, 1.052, 15.144], [3.673, 0.221, 13.31], [4.693, 6.804, 11.82], [10.213, 5.432, 15.387], [5.472, 10.237, 15.187], [6.641, 3.869, 15.608], [2.266, 2.302, 18.513], [4.563, 7.853, 15.399], [9.018, 6.147, 17.436], [0.739, 5.566, 11.649], [8.341, 9.97, 14.05]]}, "notes_on_the_results": {"known_limit": "Where our DFT code holds a lanthanide's 4f shell in the core, it uses pslibrary's PAW files with an added f projector. That projector was set by agreement with VASP, so a repeat in VASP isn't wholly independent. "}, "run_times": ["melt and quench of 2 cells with the learned potential PET-MAD, 64 runs (162 atoms): 2,072 to 5,404 s each on 4 vCPUs (AMD EPYC, Intel Xeon).", "r²SCAN relaxation in our DFT code, 126 runs (162 atoms): 146 to 1,388 s each on 16 vCPUs (AMD EPYC, Intel Xeon).", "HSE06 single point in our DFT code, 4 runs (162 atoms): 453 to 1,267 s each on 16 vCPUs (AMD EPYC, Intel Xeon)."]}